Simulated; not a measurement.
{"formula": "YTiIr2", "space_group": "Fm-3m", "property": "magnetic moments under pressure", "method": {"name": "r²SCAN, from cells of slightly less and more volume with the shape and atoms relaxed, at 0 K", "program": "dft", "known_error": "In our tests of r²SCAN on three strongly magnetic metals, the net moment's fall with pressure was within 12% of the measured one in two of them, but three times too small in YFe₂, and in 29 crystals whose d ln m/d ln V was 1 or more, another meta-GGA found no magnetic order in half, and typically differed by a factor of two in the rest."}, "notes": ["The values leave out spin–orbit coupling."], "caution": "Some of these results are doubtful; see the notes after them.", "structure": {"cell": {"a": 6.529}, "sites": [["Y", "4a", 0, 0, 0], ["Ti", "4b", 0.5, 0.5, 0.5], ["Ir", "8c", 0.25, 0.25, 0.25]], "relaxed_in": "r²SCAN", "starting_structure": "a guess, made by putting other elements into a known structure and scaling its cell"}, "values": {"log_moment_slope_with_log_volume": 9.91, "hydrostatic_bulk_modulus_GPa": 169}, "ground_state": {"method": "r²SCAN", "program": "dft", "energy_above_hull_meV_per_atom": 290, "magnetic_order": "ferromagnetic", "kind_of_order_is_decided_in_this_method": false}, "notes_on_the_results": {"notes": ["With 2% less and more volume (steps of 0.02 in ln V), and the shape and atoms relaxed, in the same magnetic order, the pressure changes by +3.53 and −3.22 GPa, which is a bulk modulus of 169 GPa.", "The integral of the spin density's size, which is 0.19 μB per atom, changes by −20.22% when squeezed and by +19.42% when stretched, so d ln m/d ln V is 9.91. The net moment changes by −0.119 and +0.111 μB per formula unit.", "Its elastic constants didn't settle whether the structure is mechanically stable, and these results are for it with its symmetry kept.", "The remaining notes are on the crystal's structure and ground state.", "The magnetic order is undecided, since the lowest states are too close to rank with confidence. DFT often gives a metal weak moments that the real one lacks, so this one's may not be real.", "The moments vanish in a run with spin–orbit coupling, so the magnetic order that is given may exist only without it."]}, "run_times": {"this_property": ["r²SCAN relaxation in a fixed cell, 3 runs (4 atoms, 15×15×15 k-mesh, spin-polarised, 1 step): 7 to 10 s each on 16 vCPUs (AMD EPYC), summing to 26 s."]}}